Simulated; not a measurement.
{"material": "amorphous Ti₅₆Ta₃₇Lu₇ oxide", "nominal_atomic_percent": {"Lu": 2.22, "O": 68.25, "Ta": 11.75, "Ti": 17.78}, "how_its_cells_were_made": "The learned potential PET-MAD-S 1.6 cooled 6 melts of about 101 atoms (starting temperature 3500 to 4200 K) at 78 to 93 K/ps, with its pressure corrected to DFT's, to 45% of their starting temperature, and then to 300 K in a few ps. VASP, in r²SCAN+rVV10 without spin, then relaxed each glass's atoms and volume at 0 K. Springs kept the hot anions from pairing. So fast a quench leaves more disorder than a real glass has, and the composition may really crystallise or unmix.", "cell": "Number 5 of 6. One cell's values scatter about the glass's.", "atoms_in_the_cell": {"Lu": 2, "O": 69, "Ta": 12, "Ti": 18}, "structure": {"method": "A learned potential's quench, last relaxed in r²SCAN+rVV10 by our DFT code.", "cubic_cell_side_angstrom": 10.809, "positions_angstrom": {"Lu": [[10.53, 6.44, 1.56], [2.7, 8.34, 6.47]], "O": [[3.22, 6.11, 9.07], [7.74, 3.9, 1.78], [4.76, 0.87, 4.26], [0.15, 0.1, 0.84], [0.39, 1.17, 6.69], [5.89, 7.82, 9.09], [4.57, 4.31, 5.98], [0.8, 5.07, 4.74], [10.46, 2.34, 9.05], [2.46, 1.89, 4.43], [4.82, 10.03, 9.81], [6.55, 7.19, 5.23], [5.72, 0.17, 1.66], [1.55, 7.06, 2.58], [8.35, 0.75, 8.69], [10.16, 9.25, 6.69], [4.39, 6.94, 0.63], [8.24, 6.72, 0.98], [9.6, 6.54, 6.29], [2.06, 1.78, 8.7], [7.49, 8.86, 7.58], [3.34, 9.83, 5.03], [9.29, 2.04, 0.54], [1.38, 4.69, 8.33], [1.19, 7.84, 5.0], [6.52, 8.35, 2.45], [1.3, 7.76, 8.24], [3.87, 1.07, 6.74], [6.77, 2.53, 10.49], [9.71, 6.62, 3.77], [5.04, 3.3, 3.78], [2.67, 9.89, 8.0], [6.02, 2.34, 6.1], [9.61, 9.44, 4.12], [1.76, 5.56, 0.48], [2.35, 10.73, 10.33], [3.5, 9.29, 1.72], [2.47, 3.31, 6.56], [0.05, 10.42, 9.07], [8.23, 10.42, 2.26], [7.5, 3.12, 8.02], [2.66, 4.66, 3.01], [10.44, 6.53, 10.18], [6.28, 5.57, 2.92], [6.48, 10.06, 4.77], [10.16, 3.72, 6.59], [5.07, 5.95, 7.6], [8.54, 0.79, 6.16], [7.6, 9.41, 10.49], [7.37, 1.95, 3.35], [5.92, 0.14, 7.67], [4.69, 3.63, 8.41], [4.28, 1.56, 10.14], [1.29, 10.23, 3.29], [6.03, 5.1, 10.21], [3.92, 7.07, 3.69], [4.87, 8.64, 6.68], [8.96, 3.87, 3.91], [10.21, 1.44, 3.11], [3.21, 1.11, 1.96], [2.78, 6.18, 6.1], [7.19, 4.54, 5.38], [3.96, 3.88, 0.61], [1.83, 8.05, 10.72], [7.41, 5.86, 7.57], [9.92, 8.61, 1.62], [1.44, 2.57, 0.51], [10.71, 4.24, 1.91], [8.76, 4.35, 10.1]], "Ta": [[6.33, 4.4, 7.1], [9.48, 2.92, 2.23], [6.79, 3.86, 3.63], [10.4, 10.41, 2.58], [10.19, 7.99, 5.13], [4.11, 0.01, 0.71], [0.76, 2.91, 7.57], [9.86, 0.1, 7.4], [9.86, 5.02, 5.19], [8.01, 8.7, 1.33], [4.06, 2.48, 5.35], [3.27, 4.97, 7.41]], "Ti": [[2.3, 6.1, 4.03], [6.48, 7.44, 7.08], [7.62, 5.1, 0.36], [1.47, 9.29, 9.31], [8.45, 2.48, 9.77], [5.0, 10.31, 5.82], [6.68, 0.29, 3.24], [2.88, 0.35, 3.64], [0.79, 1.24, 10.37], [6.5, 9.6, 9.0], [3.51, 0.66, 8.57], [1.18, 6.31, 9.51], [5.08, 3.21, 10.17], [7.2, 1.42, 7.16], [2.88, 7.64, 1.37], [4.88, 6.49, 9.77], [2.29, 4.05, 1.29], [5.75, 7.14, 3.63]]}}, "density": {"method": "The volume that VASP's r²SCAN+rVV10 gave after the learned potential's quench.", "known_error": "It was 4% from the measured density (root mean square) in 45 oxide glasses and dense films.", "g_per_cm3": 5.9}, "thermal_conductivity": {"method": "Calculated by the harmonic theory of Allen and Feldman, in r²SCAN+rVV10 without spin, by our plane-wave PAW DFT code. That relaxed the cell's atoms again at its volume, to 0.003 eV/Å, and found its force constants by perturbation theory, at 500 eV and Γ. They were interpolated to 4×4×4 wavevectors, with the long-ranged forces of the Born charges. A mode's diffusivity sums its couplings to the others by the heat flux, and we gave that sum's delta function a Gaussian's standard deviation of 1.2 meV, which is four spacings of the lower half of the modes. The modes have Bose–Einstein statistics, and the structure is frozen at every temperature. Anharmonicity, the long free paths of sound waves, any electrons' heat and a film's interfaces are left out.", "known_error": "It usually reads low, and it failed its check on films. For about 55 bulk oxide glasses at room temperature, it gave a median 0.8 of the measured value, and 0.65 to 1.1 for eight in ten. About a quarter of those were measured as diffusivities, which we multiplied by our own heat capacities. For 19 oxide and nitride films the median was 0.8 too, but that range was 0.5 to 1.6, and it predicted the changes between one laboratory's films no better than assuming none. In–Zn and In–Ga–Zn oxides read 0.45 to 0.75, and no oxide of Hf or Zr could be checked. Other temperatures are nearly unchecked, and the cold values can be much lower still, as Si₃N₄'s was at 100 K.", "cautions": ["Some of these results are doubtful; see the notes after them."], "at_300_k_w_per_m_k": 0.836, "along_x_y_and_z_at_300_k_w_per_m_k": [0.751, 0.931, 0.827], "by_temperature_w_per_m_k": {"100 K": 0.398, "150 K": 0.562, "200 K": 0.683, "250 K": 0.771, "300 K": 0.836, "400 K": 0.921, "500 K": 0.97, "600 K": 1.0}, "notes_on_the_results": {"cautions": ["In this cell, some interpolated modes away from Γ are imaginary, and are left out."]}}, "dielectric_response": {"method": "Perturbation theory in r²SCAN+rVV10 by our DFT code, on a shifted 2×2×2 mesh, with the ions' part from the harmonic modes at Γ. One soft mode can dominate that part in a cell.", "known_error": "These weren't themselves checked against measurements. In 356 oxide cells both constants were a median 2% above those of a method in VASP, whose static constant erred by about 25% against measured oxides. That one was 1.6 to 1.8 times too high for five of nine films with much La or Zr, and only 0.4 to 0.6 of the four highest measured constants, those of Nb₂O₅, SrTa₂O₆, LaLuO₃ and a bismuth borate.", "electronic_dielectric_constant": 4.8, "static_dielectric_constant": 33.3, "mean_born_charges_e": {"Lu": 4.06, "O": -2.53, "Ta": 6.32, "Ti": 5.02}}, "run_times": ["r²SCAN+rVV10 relaxation, perturbation theory with a field and Allen–Feldman sums in our DFT code (101 atoms): 647 s on 16 vCPUs (AMD EPYC)."]}